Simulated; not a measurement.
{"formula": "VCrAl", "space_group": "P3m1", "property": "Bader charges", "method": {"name": "r²SCAN, with Bader's analysis of the density", "program": "our DFT code", "known_error": "In our tests on over 100 crystals, our DFT code's and VASP's mean charges of an element differed by 0.01 e in the median, and by about 0.3 e at most, in perchlorates, where our DFT code's match a calculation with all the electrons."}, "notes": ["A Bader charge is not an oxidation state: in a salt it's usually smaller, and in an alloy it also counts how the atoms share the space.", "Our own script averages the atoms' charges, and gives any maximum of the density on a bond between two like atoms of a non-metal or metalloid to those atoms.", "Electrons between the atoms, as in an electride, count as an atom's unless the density has a maximum there.", "The remaining notes are on the crystal's structure and ground state.", "r²SCAN puts the magnetic metals Cr, Fe and Co too low in energy beside many of their compounds, so one that has been made can seem unstable, most of all where that element is among its competing phases.", "r²SCAN can give a metal moments that are too large, or that the real one lacks, and can choose the wrong order."], "caution": "The crystal's structure or ground state is in some doubt; see the notes after the results.", "structure": {"cell": {"a": 4.248, "c": 2.627}, "sites": [["V", "1a", 0, 0, 0], ["Cr", "1b", "1/3", "2/3", 0.2475], ["Al", "1c", "2/3", "1/3", 0.6141]], "relaxed_in": "r²SCAN", "starting_structure": "a calculated one from the Alexandria database"}, "values": {"mean_charges_e": {"V": 0.27, "Cr": -0.4, "Al": 0.13}, "mean_basin_volumes_Å3": {"V": 12.9, "Cr": 15.0, "Al": 13.2}}, "ground_state": {"method": "r²SCAN", "program": "our DFT code", "energy_above_hull_meV_per_atom": 66, "magnetic_order": "antiferromagnetic"}, "notes_on_the_results": {"notes": ["The remaining notes are on the crystal's structure and ground state.", "Another structure of this formula, one from OQMD in space group I4mm, lies 43 meV per atom below the crystal."]}, "run_times": {"this_property": ["Our DFT code, r²SCAN single point with Bader charges (6 atoms, 1,152 k-points, spin-polarised): 2.2 min on 4 vCPUs (Intel Xeon)."]}}